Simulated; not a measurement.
{"material": "amorphous Bi₆₉Al₂₁Si₁₀ oxide", "nominal_atomic_percent": {"Al": 8.24, "Bi": 27.06, "O": 60.78, "Si": 3.92}, "how_its_cells_were_made": "The learned potential PET-MAD-S 1.6 cooled 6 melts of about 99 atoms (starting temperature 3600 to 4100 K) at 79 to 89 K/ps, with its pressure corrected to DFT's, to 45% of their starting temperature, and then to 300 K in a few ps. VASP, in r²SCAN+rVV10 without spin, then relaxed each glass's atoms and volume at 0 K. Springs kept the hot anions from pairing. So fast a quench leaves more disorder than a real glass has, and the composition may really crystallise or unmix.", "cell": "Number 2 of 6. One cell's values scatter about the glass's.", "atoms_in_the_cell": {"Al": 8, "Bi": 28, "O": 62, "Si": 4}, "structure": {"method": "A learned potential's quench, last relaxed in r²SCAN+rVV10 by our DFT code.", "cubic_cell_side_angstrom": 11.678, "positions_angstrom": {"Al": [[7.5, 0.38, 8.93], [5.15, 1.72, 11.02], [0.25, 2.47, 3.47], [3.78, 4.22, 11.0], [4.7, 5.4, 6.17], [11.06, 3.32, 8.3], [0.42, 7.02, 2.92], [1.35, 9.15, 10.99]], "Bi": [[3.32, 2.53, 4.88], [5.71, 3.6, 1.74], [6.16, 7.98, 4.63], [9.55, 4.69, 3.06], [0.92, 5.13, 5.76], [3.44, 7.93, 7.78], [6.37, 11.03, 2.77], [10.96, 0.66, 9.76], [0.03, 9.24, 7.27], [9.02, 1.55, 5.89], [2.35, 0.99, 0.75], [5.65, 2.94, 8.17], [3.56, 7.3, 0.22], [8.64, 1.37, 0.54], [3.13, 11.27, 9.14], [7.0, 7.23, 1.34], [2.86, 9.89, 2.59], [5.37, 10.73, 6.47], [10.15, 10.18, 1.44], [8.79, 4.68, 10.79], [0.27, 4.19, 0.59], [3.16, 5.64, 2.98], [0.73, 6.08, 9.21], [5.78, 10.13, 11.07], [8.48, 8.88, 8.43], [9.13, 5.88, 6.55], [5.92, 6.69, 9.23], [9.48, 8.86, 4.61]], "O": [[5.99, 1.03, 9.56], [0.83, 2.56, 1.78], [3.36, 0.28, 2.44], [1.91, 7.35, 1.98], [5.12, 10.23, 4.47], [5.17, 6.5, 2.15], [10.96, 2.82, 10.01], [3.43, 9.81, 6.9], [3.6, 2.34, 7.97], [3.79, 2.62, 0.34], [1.31, 10.28, 9.64], [6.35, 1.71, 0.69], [4.24, 9.43, 9.81], [7.42, 5.27, 0.62], [10.18, 2.08, 7.48], [4.05, 0.25, 11.06], [0.74, 10.49, 2.68], [6.03, 5.08, 5.06], [11.54, 5.41, 2.35], [10.2, 6.3, 11.2], [7.77, 5.84, 9.28], [4.49, 5.84, 10.52], [3.29, 4.49, 5.71], [10.64, 5.0, 8.07], [10.24, 2.83, 3.64], [8.01, 3.48, 5.82], [11.61, 10.22, 5.27], [7.49, 9.31, 3.33], [6.16, 7.92, 11.21], [9.92, 3.82, 0.96], [1.35, 6.63, 4.38], [8.73, 0.91, 10.09], [5.23, 9.72, 1.59], [0.56, 0.96, 4.27], [8.98, 8.69, 10.59], [1.96, 7.57, 10.43], [7.06, 3.21, 3.38], [1.76, 1.4, 9.62], [5.24, 3.37, 10.25], [1.07, 3.22, 7.79], [5.18, 5.09, 7.82], [2.48, 3.98, 9.84], [6.61, 9.03, 6.48], [7.15, 10.34, 9.02], [11.43, 8.69, 11.58], [11.01, 7.74, 9.18], [8.1, 11.1, 1.13], [1.36, 3.59, 4.27], [10.44, 5.22, 5.08], [9.97, 10.3, 8.0], [2.38, 9.85, 0.53], [10.1, 11.24, 3.37], [1.48, 7.03, 7.47], [10.64, 7.99, 3.08], [8.18, 7.1, 4.82], [10.7, 0.23, 0.22], [4.33, 7.1, 6.03], [7.58, 0.81, 7.24], [3.02, 5.17, 0.77], [4.06, 3.43, 3.13], [5.52, 2.53, 5.54], [10.33, 7.79, 6.46]], "Si": [[2.24, 2.74, 8.81], [6.62, 3.57, 4.92], [10.35, 7.85, 10.69], [11.64, 11.18, 3.96]]}}, "density": {"method": "The volume that VASP's r²SCAN+rVV10 gave after the learned potential's quench.", "known_error": "It was 4% from the measured density (root mean square) in 45 oxide glasses and dense films.", "g_per_cm3": 7.48}, "thermal_conductivity": {"method": "Calculated by the harmonic theory of Allen and Feldman, in r²SCAN+rVV10 without spin, by our plane-wave PAW DFT code. That relaxed the cell's atoms again at its volume, to 0.003 eV/Å, and found its force constants by perturbation theory, at 500 eV and Γ. They were interpolated to 4×4×4 wavevectors, with the long-ranged forces of the Born charges. A mode's diffusivity sums its couplings to the others by the heat flux, and we gave that sum's delta function a Gaussian's standard deviation of 0.92 meV, which is four spacings of the lower half of the modes. The modes have Bose–Einstein statistics, and the structure is frozen at every temperature. Anharmonicity, the long free paths of sound waves, any electrons' heat and a film's interfaces are left out.", "known_error": "It usually reads low, and it failed its check on films. For about 55 bulk oxide glasses at room temperature, it gave a median 0.8 of the measured value, and 0.65 to 1.1 for eight in ten. About a quarter of those were measured as diffusivities, which we multiplied by our own heat capacities. For 19 oxide and nitride films the median was 0.8 too, but that range was 0.5 to 1.6, and it predicted the changes between one laboratory's films no better than assuming none. In–Zn and In–Ga–Zn oxides read 0.45 to 0.75, and no oxide of Hf or Zr could be checked. Other temperatures are nearly unchecked, and the cold values can be much lower still, as Si₃N₄'s was at 100 K.", "at_300_k_w_per_m_k": 0.477, "along_x_y_and_z_at_300_k_w_per_m_k": [0.5, 0.461, 0.469], "by_temperature_w_per_m_k": {"100 K": 0.268, "150 K": 0.351, "200 K": 0.409, "250 K": 0.449, "300 K": 0.477, "400 K": 0.51, "500 K": 0.529, "600 K": 0.54}}, "dielectric_response": {"method": "Perturbation theory in r²SCAN+rVV10 by our DFT code, on a shifted 2×2×2 mesh, with the ions' part from the harmonic modes at Γ. One soft mode can dominate that part in a cell.", "known_error": "These weren't themselves checked against measurements. In 356 oxide cells both constants were a median 2% above those of a method in VASP, whose static constant erred by about 25% against measured oxides. That one was 1.6 to 1.8 times too high for five of nine films with much La or Zr, and only 0.4 to 0.6 of the four highest measured constants, those of Nb₂O₅, SrTa₂O₆, LaLuO₃ and a bismuth borate.", "electronic_dielectric_constant": 4.63, "static_dielectric_constant": 20.5, "mean_born_charges_e": {"Al": 2.87, "Bi": 3.94, "O": -2.37, "Si": 3.38}}, "run_times": ["r²SCAN+rVV10 relaxation, perturbation theory with a field and Allen–Feldman sums in our DFT code (102 atoms): 773 s on 16 vCPUs (AMD EPYC)."]}